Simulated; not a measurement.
{"formula": "Cu2O(SeO4)", "space_group": "C2/m", "property": "refractive index and optical absorption", "method": {"name": "r²SCAN by independent particles, moved to HSE06's gap, without excitons, local fields, phonons or spin–orbit coupling", "program": "dft", "known_error": "We have no test on magnets, and in our tests on 54 other crystals with direct gaps over 1.2 eV, it missed the refractive index measured below the gap by 3% on average."}, "notes": ["The onsets share the error of HSE06's gap. In our tests on nine magnetic oxides of copper, HSE06's gap was always wider than the measured one, by 1.4 eV on average.", "The remaining notes are on the crystal's structure and ground state.", "r²SCAN can choose the wrong magnetic order, or give one to a crystal that really has none."], "caution": "Some of these results are doubtful; see the notes after them.", "structure": {"cell": {"a": 9.449, "b": 6.396, "c": 7.875, "beta": 121.89}, "sites": [["Cu", "4e", 0.25, 0.25, 0], ["Cu", "4i", 0.0653, 0, 0.2088], ["Se", "4i", 0.4008, 0, 0.6836], ["O", "4i", 0.1528, 0, 0.0258], ["O", "4i", 0.2878, 0, 0.4387], ["O", "4i", 0.2982, 0, 0.7972], ["O", "8j", 0.0232, 0.2886, 0.749]], "relaxed_in": "r²SCAN", "starting_structure": "a calculated one from the Open Quantum Materials Database"}, "values": {"refractive_index_at_long_wavelengths": 1.98, "electronic_permittivity": 3.91, "refractive_index_at_589_nm": 2.07, "refractive_index_at_589_nm_by_polarisation": {"at 9° from c": 1.99, "along b": 2.06, "nearly perpendicular to the bc plane": 2.13}, "birefringence_at_long_wavelengths": 0.117, "birefringence_at_589_nm": 0.14, "abbe_number": 13, "onset_of_direct_absorption_at_1_per_μm_eV": 3.32, "onset_above_band_gap_eV": 0.0, "onset_of_direct_absorption_at_10_per_μm_eV": 3.37, "direct_absorption_at_589_nm_per_μm": 0, "efficiency_of_an_ideal_solar_cell_0.5_μm_thick_by_direct_absorption_percent": 2.2}, "ground_state": {"method": "r²SCAN", "program": "dft", "energy_above_hull_meV_per_atom": 18, "magnetic_order": "antiferromagnetic"}, "notes_on_the_results": {"notes": ["Every transition is moved up by 2.24 eV, which makes the least direct gap 3.32 eV, as in HSE06. That is also its band gap.", "The transition across r²SCAN's least direct gap is weak: its Kane energy 2|p|²/m is 0.06 eV, as a mean over polarisations. That is summed over the 2 transitions within about 0.03 eV of the lowest. No transition at that point up to 3.0 eV higher has a mean Kane energy of 1 eV. But absorption is strong just above that gap, so the transition across the least direct gap doesn't describe the edge.", "Up to 10 eV, the mean ε₂, smoothed, has peaks of 3.5 at 4.0 eV and 3.0 at 6.7 eV.", "The shift exceeds the gap that it corrects, so the strength of the absorption near the edge is uncertain. Where that absorption is strong, the index is uncertain too, even at long wavelengths. In a magnet one shift for all transitions is crude, and those within an ion's own shell, which colour many such crystals, are missing. Its magnetic order, with its orbitals, has less symmetry than the given structure, and so adds to any difference between polarisations. Domains, or warmth, would average that part out. Local fields, which are strong in a molecule or a molecular ion, would lower the index most along its bonds, and can halve the birefringence.", "The remaining notes are on the crystal's structure and ground state.", "In rougher runs, whose k-points may differ, another magnetic order has nearly the lowest one's energy, and a gap in r²SCAN that is about 0.3 eV narrower.", "In its magnetic order, a distortion shifts atoms by up to 0.02 Å, which is averaged out in the structure that is given.", "Without a U, the gap in r²SCAN of a compound with moments on an open d shell can be several times too narrow."]}, "run_times": {"this_property": ["HSE06 single point with band energies (32 atoms, 24 k-points, bands at 8 k-points, spin-polarised): 2.5 min on 32 vCPUs (AMD EPYC).", "r²SCAN single point with independent-particle optics, 2 runs (32 atoms, 96 k-points, spin-polarised): 3.0 min (1 k-point for the optics, 41 empty bands) and 35 min (90 empty bands) on 16 vCPUs (AMD EPYC).", "Together these used 12 vCPU-hours."]}}